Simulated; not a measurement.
{"subject": "Diffusion of one Zn adatom on monolayer h-BN", "series": ["Adatoms on monolayer h-BN, in which the adatom changes", "Zn adatoms on free-standing monolayers, in which the monolayer changes"], "substrate": "The cell has B₂₅N₂₅ and one adatom, in 12.50 × 12.50 Å at 60°, and is 15.5 Å high. The sheet is free-standing, with no atom held, and its unstrained r²SCAN+rVV10 lattice constant is 2.499 Å. The clean slab was relaxed in each semilocal method, also from one random shake, which found nothing lower by over 0.02 eV.", "method": {"r²SCAN+rVV10": "Plane-wave PAW in the DFT code, with a cutoff of 510 eV (the middle of a smooth one), 2 × 2 k-points centred on Γ, Gaussian smearing of 0.01 eV extrapolated to zero, and a dipole correction. Spin is collinear, with a free moment. Each site and saddle is converged to 0.03 eV/Å on DFT's own forces, and each saddle's DFT curvature along its path is negative or nearly zero, unless a doubt says otherwise. Forces had an SCF tolerance of 1e-6 eV an atom, which is looser than the default. Each energy had the default, and the program's search for lower electronic states.", "rev-vdW-DF2": "Converged in the same way at its own lattice constant (+0.4%), with a cutoff of 510 eV. Its points began at r²SCAN+rVV10's, and it had no search of its own for other sites or paths.", "PBEsol": "Converged in the same way at its own lattice constant (+0.2%), with a cutoff of 510 eV. Its points began at r²SCAN+rVV10's, and it had no search of its own for other sites or paths.", "HSE06+D3(BJ)": "Single points on r²SCAN+rVV10's structures, at 510 eV, with the search for lower electronic states. D3 has its published weights, under which its coefficients can jump along a path, so the barriers are HSE06's without it. Only each route's highest saddle was repeated.", "search": "The learned potential PET-MAD-S v1.6.0, corrected to this case's 26 r²SCAN+rVV10 points, proposed the structures. From 6 unlike places it found 1 site and traced 2 paths between sites. Exchange with the surface's atoms isn't covered. Every energy here is DFT's, but which sites a saddle joins, and the stability of each point in other directions, rest on that corrected potential.", "left_out": "The energies have no zero-point or thermal part, and no spin–orbit coupling. The cell is neutral, and the surface has no defects but those named."}, "known_errors": ["Against 87 measured barriers on flat faces, mostly of metals, r²SCAN+rVV10's median error is 26% (0.08 eV), more often too high than too low, which misses our mark of 20%. Between cases that share an adatom or a substrate and differ by over 0.1 eV, it has the right order in 169 of 186 pairs, with a mean error of 47% of the mean difference. The measurements have errors too, and those of different laboratories sometimes differ severalfold. Only 9 of them aren't on metals (Ge(001), Si(001), TiO2(110), graphene), and there the median error is 31% (0.09 eV), or 26% in PBEsol.", "Against 26 measured adsorption energies of metal atoms, nearly all on metals, r²SCAN+rVV10's median error is 26% (0.53 eV; always guessing the measured median gives 15%), and it binds too strongly in 21. That misses our mark of 10%.", "A harder search from other starts, begun on another potential, was made for 10 random cases of this sort. It changed 1 of 8 barriers by over 0.03 eV (+0.03 eV), and 1 more had a value in only one of the searches. Rearranged structures are only met by chance, and it met one over 0.1 eV below the usual search's lowest in none of those cases. In one its lowest site was 0.4 eV (15%) higher.", "In 5 random cases on sheets, a wider cell changed barriers by a mean of 0.01 eV (2% of their mean size) and at most 0.02 eV, and adsorption energies by a mean of 0.03 eV (1% of their mean size) and at most 0.08 eV. In 1 case the larger cell gave no barrier."], "meanings": "An adsorption energy is from the clean slab and the free atom, and is negative where the atom binds. A barrier for hopping is the highest saddle on the lowest route that was found from the adatom's lowest site to a copy of it, less that site's energy. A structure counts as rearranged, and not as a site, if an atom of the slab has left its place, or if the adatom lies over 2 Å below where it would touch the slab from above (by covalent radii).", "doubts": ["Some of these results are doubtful; see the notes after them."], "energies_eV": {"barrier for hopping, in the easiest direction": {"r²SCAN+rVV10": 0.004, "rev-vdW-DF2": 0.002, "PBEsol": 0.006, "HSE06": 0.003}, "adsorption energy": {"r²SCAN+rVV10": -0.14, "rev-vdW-DF2": -0.122, "PBEsol": -0.049, "HSE06+D3(BJ)": -0.227}}, "agreement_between_methods": ["The barrier for hopping spans 0.004 eV among these 4 methods.", "The adsorption energy spans 0.178 eV among these 4 methods, or 132% of their mean size.", "They agree on the sign of each energy that more than one of them gives."], "beyond_DFT": "RPA single points on r²SCAN+rVV10's structures put the easiest hop's saddle +0.00 eV from the site. They take PBEsol's orbitals without spin, a cutoff of 570 eV, a screening cutoff of 300 eV and the same k-mesh, and their convergence in those wasn't tested.", "rates_per_second": {"about": "At 25, 100, 250 and 400 °C, for crossing one copy of that saddle from the site that its barrier counts from, by transition-state theory with no tunnelling or recrossing. The prefactors haven't been checked against measurements, and an error of 0.1 eV in a barrier changes a rate 49-fold at 25 °C and 5.6-fold at 400 °C.", "hopping, in the easiest direction": {"prefactor": "6.2e12, 7.8e12, 1.1e13, 1.4e13 (assumed to be kT/h, so these rates may be tenfold off or more)", "note": "The barrier is under 3 kT from 25 °C in r²SCAN+rVV10, rev-vdW-DF2, PBEsol and HSE06. The motion is then no longer by separate hops, and the rate is only a scale.", "r²SCAN+rVV10": "5.3e12, 6.9e12, 1.0e13, 1.3e13", "rev-vdW-DF2": "5.7e12, 7.3e12, 1.0e13, 1.4e13", "PBEsol": "4.9e12, 6.5e12, 9.5e12, 1.3e13", "HSE06": "5.5e12, 7.1e12, 1.0e13, 1.3e13", "fastest_over_slowest": "1.2, 1.1, 1.1, 1.1"}}, "routes_in_r²SCAN+rVV10": {"barrier for hopping, in the easiest direction": "Routes of this height span the whole plane. On the corrected potential one of them has 2 moves, of 1.6 and 0.9 Å, and advances by (1.2, -2.2) Å."}, "sites_and_saddles_in_r²SCAN+rVV10": {"lowest site": {"place": "0.5 Å from a hexagon's centre", "nearest_neighbours_A": "1 N at 3.39, 1 B at 3.48, 1 B at 3.50, 1 N at 3.69, 1 N at 3.71, 1 B at 3.80, 1 B at 4.00", "height_over_the_clean_slab's_outermost_atom_A": 3.22, "most_displaced_atom_of_the_slab": "N, by 0.05 Å", "adatom's_Bader_charge_e": 0.02, "adatom's_Hirshfeld_moment_muB": 0.0, "highest_filled_and_lowest_empty_level_at_the_sampled_k_points_from_the_vacuum_eV": {"r²SCAN+rVV10": [-6.08, -1.15], "HSE06+D3(BJ)": [-6.17, -1.08]}, "atoms_around_the_adatom_A": "Zn 0.00 0.00 0.00; N -0.80 -0.42 -3.27; B 0.45 -1.14 -3.25; B -0.80 1.02 -3.25; N 1.70 -0.42 -3.25; N 0.45 1.74 -3.25; B 1.70 1.02 -3.24; B -2.05 -1.14 -3.24; N 0.45 -2.59 -3.24"}, "saddle of the hop": {"energy_over_the_lowest_site_eV": 0.004, "place": "0.3 Å from the site above N", "nearest_neighbours_A": "1 N at 3.31, 1 B at 3.48, 1 B at 3.59, 1 B at 3.70, 1 N at 3.91, 1 N at 4.01, 1 N at 4.02, 1 B at 4.17", "height_over_the_clean_slab's_outermost_atom_A": 3.24, "most_displaced_atom_of_the_slab": "N, by 0.06 Å", "adatom's_Bader_charge_e": 0.02, "adatom's_Hirshfeld_moment_muB": 0.0, "highest_filled_and_lowest_empty_level_at_the_sampled_k_points_from_the_vacuum_eV": {"r²SCAN+rVV10": [-6.08, -1.16], "HSE06+D3(BJ)": [-6.17, -1.09]}, "adatom's_rough_share_of_the_motion_along_the_path": 0.98, "atoms_around_the_adatom_A": "Zn 0.00 0.00 0.00; N -0.16 0.28 -3.30; B 1.09 -0.44 -3.27; B -1.41 -0.44 -3.27; B -0.16 1.73 -3.27; N 1.09 -1.88 -3.26; N -1.41 -1.88 -3.26; N 2.34 0.28 -3.26; B -0.16 -2.60 -3.25"}}, "clean_surface": {"band_edges_on_a_Γ_centred_3x3_mesh_from_the_vacuum_eV": {"r²SCAN+rVV10": [-6.04, -0.84], "HSE06+D3(BJ)": [-6.57, -0.9]}, "the_same_at_the_k_points_of_the_adatom's_runs,_which_can_miss_the_edges": {"r²SCAN+rVV10": [-6.23, -0.84], "HSE06+D3(BJ)": [-6.77, -0.9]}}, "free_atom": {"moment_muB": {"r²SCAN+rVV10": 0.0, "rev-vdW-DF2": 0.0, "PBEsol": 0.0, "HSE06+D3(BJ)": 0.0}}, "notes_on_the_results": {"doubts": ["A barrier this small isn't resolved, and says only that the surface is flat to within about 0.01 eV."]}, "run_times": ["r²SCAN+rVV10 scan of a sheet's lattice constant in the DFT code (2 atoms): 7 s on 8 vCPUs (AMD EPYC).", "r²SCAN+rVV10 relaxation of a clean slab (50 atoms): 38 s on 16 vCPUs (AMD EPYC).", "search for sites and paths on the learned potential PET-MAD-S v1.6.0 (51 atoms): 38 s on 8 vCPUs (Intel Xeon).", "r²SCAN+rVV10 single points that steer the search in the DFT code, 5 runs (51 atoms): 9 to 11 s each on one H100.", "search for sites and paths on the learned potential PET-MAD-S v1.6.0, corrected to the DFT points so far, 5 runs (51 atoms): 60 to 96 s each on 8 vCPUs (AMD EPYC, Intel Xeon).", "r²SCAN+rVV10 points that settle a minimum, and its search for lower states, in the DFT code, 2 runs (51 atoms): 23 to 25 s each on one H100.", "r²SCAN+rVV10 points that settle a saddle, and its search for lower states, in the DFT code, 4 runs (51 atoms): 29 to 38 s each on one H100.", "r²SCAN+rVV10 single point of a clean slab, with the search for lower states, in the DFT code (50 atoms): 35 s on 16 vCPUs (AMD EPYC).", "r²SCAN+rVV10 states of a free atom in the DFT code (1 atoms): 29 s on 8 vCPUs (AMD EPYC).", "r²SCAN+rVV10 single point of a clean slab, for its band edges, in the DFT code (50 atoms): 6 s on one H200.", "r²SCAN+rVV10 single points for the adatom's vibrations in the DFT code, 2 runs (51 atoms): 13 s each on one H100.", "rev-vdW-DF2 scan of a sheet's lattice constant in the DFT code (2 atoms): 8 s on 8 vCPUs (AMD EPYC).", "rev-vdW-DF2 relaxation of a clean slab, 2 runs (50 atoms): 7 to 60 s each on 16 vCPUs (AMD EPYC).", "rev-vdW-DF2 single point of a clean slab, with the search for lower states, in the DFT code (50 atoms): 23 s on 16 vCPUs (AMD EPYC).", "rev-vdW-DF2 states of a free atom in the DFT code (1 atoms): 20 s on 8 vCPUs (AMD EPYC).", "rev-vdW-DF2 points that settle a minimum, and its search for lower states, in the DFT code (51 atoms): 26 s on one H100.", "rev-vdW-DF2 points that settle a saddle, and its search for lower states, in the DFT code, 2 runs (51 atoms): 24 to 41 s each on one H100.", "PBEsol scan of a sheet's lattice constant in the DFT code (2 atoms): 7 s on 8 vCPUs (AMD EPYC).", "PBEsol relaxation of a clean slab, 2 runs (50 atoms): 7 to 28 s each on 16 vCPUs (AMD EPYC).", "PBEsol single point of a clean slab, with the search for lower states, in the DFT code (50 atoms): 20 s on 16 vCPUs (AMD EPYC).", "PBEsol states of a free atom in the DFT code (1 atoms): 13 s on 8 vCPUs (AMD EPYC).", "PBEsol points that settle a minimum, and its search for lower states, in the DFT code (51 atoms): 22 s on one H100.", "PBEsol points that settle a saddle, and its search for lower states, in the DFT code, 2 runs (51 atoms): 20 to 27 s each on one H100.", "HSE06+D3(BJ) single point of a clean slab, with the search for lower states, in the DFT code (50 atoms): 27 s on one H200.", "HSE06+D3(BJ) states of a free atom in the DFT code (1 atoms): 50 s on 8 vCPUs (AMD EPYC).", "HSE06+D3(BJ) single point of a clean slab, for its band edges, in the DFT code (50 atoms): 14 s on one H200.", "HSE06+D3(BJ) single points, with the search for lower states, in the DFT code (51 atoms): 26 s on one H100.", "RPA single points on PBEsol's orbitals in the DFT code (51 atoms): 316 s on one H100."]}